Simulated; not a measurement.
{"formula": "HfNbMn4", "space_group": "F-43m", "property": "orbital make-up of the electronic states", "method": {"name": "r²SCAN, with Löwdin's projections of the states", "program": "our DFT code", "known_error": "In our tests on 61 crystals, our DFT code and VASP agreed within 0.05 eV on a centre and 1 point on a share nine times in ten, but another choice of orbitals often changes a share by 10 to 60% of itself, and typically moves a centre by 0.1 eV, or by 0.3 for an early metal's d and 0.7 for a metal's p."}, "notes": ["Our DFT code projects the states on free atoms' orbitals, made orthogonal by Löwdin's method, and our own script averages over energy, so counts and shares are approximate.", "A shell's centre is the mean energy of the middle 80% of its filled states, over all its element's atoms, and its marks are the means around their 10% and 90% points. Its count includes its share of the bonds, so a formally empty shell has one too.", "Energies are from the Fermi level, and states are counted down to −12 eV, or −17 for Hf 5d and Nb 4d. A shell may have gaps between its marks, so its centre is a mean and needn't be a level. Weight in a distant band can pull a mark far out, and the centre too.", "Densities of states are of both spins, and are converged to about 5%, except beside narrow peaks and in dips. Those at the Fermi level are averaged over about 0.1 eV, so beside a steep edge they take in its tail.", "The rest of the states lies in shells that aren't named, such as most elements' outer s, or in no orbital, as between the atoms. Most metals' empty p shells aren't projected on, so their neighbours' counts and shares take in part of that weight.", "These states are calculated without spin–orbit coupling, which would split Hf 5d.", "The remaining notes are on the crystal's structure and ground state.", "r²SCAN can give a metal moments that are too large, or that the real one lacks, and can choose the wrong order.", "r²SCAN's large moments on Mn made several metals' volumes over 5% too large in our tests."], "caution": "The crystal's structure or ground state is in some doubt; see the notes after the results.", "values": {"filled_shells": {"Hf 5d": {"electrons_per_atom": 3.2, "centre_eV": -2.1, "lower_mark_eV": -4.4, "upper_mark_eV": -0.5}, "Nb 4d": {"electrons_per_atom": 4.5, "centre_eV": -1.87, "lower_mark_eV": -4.2, "upper_mark_eV": -0.5}, "Mn 3d": {"electrons_per_atom": 5.7, "centre_eV": -2.89, "lower_mark_eV": -4.2, "upper_mark_eV": -1.0}}, "states_at_the_fermi_level_per_eV_per_atom": 0.51, "mean_states_per_eV_per_atom_in_ranges_from_the_fermi_level": {"−1.5 to 0 eV": 0.98, "−0.3 to 0 eV": 0.7, "0 to 0.3 eV": 0.91, "0 to 1.5 eV": 1.13}, "shares_at_the_fermi_level_percent": {"Mn 3d": 49, "Nb 4d": 20, "Hf 5d": 16, "the rest": 15}, "states_at_the_fermi_level_per_eV_per_atom_of_its_element": {"Hf 5d": 0.48, "Nb 4d": 0.62, "Mn 3d": 0.37}}, "structure": {"cell": {"a": 7.193}, "sites": [["Hf", "4a", 0, 0, 0], ["Nb", "4c", 0.25, 0.25, 0.25], ["Mn", "16e", 0.6252, 0.6252, 0.6252]], "relaxed_in": "r²SCAN", "starting_structure": "a calculated one from the Alexandria database"}, "ground_state": {"method": "r²SCAN", "program": "our DFT code", "energy_above_hull_meV_per_atom": 38, "magnetic_order": "antiferromagnetic"}, "notes_on_the_results": {"notes": ["Within 1.5 eV of the Fermi level the density of states, per eV and atom and averaged over about 0.1 eV, is highest (1.32) at +1.30 eV. Within 1.5 eV of the Fermi level it is lowest (0.51) at the Fermi level.", "The remaining notes are on the crystal's structure and ground state.", "In its magnetic order, a distortion strains the crystal by up to 2.0% and shifts atoms by up to 0.09 Å, which is averaged out in the structure that is given."]}, "run_times": {"this_property": ["Our DFT code, r²SCAN single point with density of states (12 atoms, 320 k-points, 1,800-point k-mesh for the density of states, spin-polarised): 1.8 min on 16 vCPUs (AMD EPYC)."]}}